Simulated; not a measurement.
{"formula": "Fe2Rh3Pd3", "space_group": "Pmmm", "property": "magnetic ground state among collinear orders", "method": {"name": "r²SCAN", "program": "dft", "known_error": "On metals of V to Ni other than oxides and halides in our tests, it told rightly whether a magnet has a net moment or is an antiferromagnet in 82 of 96, made strong magnets' net moments 14% too large on average, and gave moments to 13 of 22 that have no magnetic order. Its competing phases and elements may have used any of our builds. Put on one zero, their energies agreed within 0.13 meV per atom in nine of ten, but about one magnetic run in fifty ended in another state."}, "notes": ["The moments are spins alone, and a site's is that within a sphere whose radius is about 0.4 of its atom's shortest bond.", "A label such as Rh1 counts that element's sites, in the structure's order.", "The polarisation is averaged over about 0.1 eV.", "Moments that are too large can reverse the polarisation's sign, as they do in iron.", "r²SCAN puts the magnetic metals Cr, Fe and Co too low in energy beside many of their compounds, so one that has been made can seem unstable, most of all where that element is among its competing phases.", "In our tests r²SCAN made most magnetic metals' net moments too large, a few by over half. A weak moment can be several times too large, and even a large one may not be real."], "caution": "Some of these results are doubtful; see the notes after them.", "values": {"magnetic_order": "ferromagnetic", "kind_of_order_is_decided_in_this_method": true, "net_moment_μB_per_formula_unit": 9.62, "magnetisation_T": 1.01, "site_moments_μB": {"Fe": 3.45, "Rh1": 0.73, "Rh2": 0.7, "Rh3": 0.76, "Pd1": 0.32, "Pd2": 0.31}, "spin_polarisation_at_fermi_level_percent": 19, "list_of_orders": [{"order": "parallel spins", "energy_meV_per_magnetic_atom": 0}, {"order": "spins opposed in none of the Fe–Fe pairs at 3.73 Å, none at 3.81 Å, all at 3.84 Å and none at 3.86 Å", "energy_meV_per_magnetic_atom": 75}, {"order": "spins opposed in all of the Fe–Fe pairs at 3.73 Å, none at 3.81 Å, none at 3.84 Å and none at 3.86 Å", "energy_meV_per_magnetic_atom": 97}, {"order": "spins opposed in none of the Fe–Fe pairs at 3.73 Å, all at 3.81 Å, none at 3.84 Å and all at 3.86 Å", "energy_meV_per_magnetic_atom": 105}]}, "structure": {"cell": {"a": 3.814, "b": 3.861, "c": 7.574}, "sites": [["Fe", "2q", 0, 0, 0.2465], ["Rh", "1b", 0.5, 0, 0], ["Rh", "1d", 0.5, 0, 0.5], ["Rh", "1e", 0, 0.5, 0], ["Pd", "1g", 0, 0.5, 0.5], ["Pd", "2t", 0.5, 0.5, 0.2497]], "relaxed_in": "r²SCAN", "starting_structure": "a calculated one from the Alexandria database"}, "ground_state": {"method": "r²SCAN", "program": "dft", "energy_above_hull_meV_per_atom": 59}, "notes_on_the_results": {"notes": ["By their coarse meshes of k-points, the list's energies can be several meV off.", "This is the lowest state found from 18 collinear starts. The list's distances and energies, per Fe, are from rougher runs with fewer k-points, on the structure relaxed from parallel spins. With the two compared states relaxed and with the full k-points, the best other state of short period (spins opposed in none of the pairs at 3.73 Å, all at 3.81 Å, none at 3.84 Å and all at 3.86 Å) lies 91 meV per Fe higher. An order that turns over less often, as with two layers up and two down, or unevenly, as with one spin in four, lies closer to parallel spins, at +75 meV per Fe in the rougher runs, but isn't counted as the best other state. At least one more order whose period is longer than the shortest in its direction lies closer too, and isn't counted either. The list leaves out further states, from +109 up.", "The ground state leaves out spin–orbit coupling, which is strong on Rh, and can change or remove the moments, and with them the order and any gap."]}}